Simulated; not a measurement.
{"material": "bilayer MoCu₂Se₄", "family": "van der Waals bilayers", "design": {"layer": "MoCu2Se4"}, "joint": "bilayer MoCu₂Se₄", "method": "Two layers in vacuum, at 0 K, with their atoms and lattice relaxed in r²SCAN+rVV10 (PAW, 500 eV, and 700 eV for the lattice). They are also pressed up to 1.2 Å closer and relaxed again, and the lower minimum is kept. Stiffnesses are those between the layers' centres of mass, with each plane of atoms free to move as a whole, and that for shear is the mean of two directions. The parted layers keep the joint's lattice. Where a crystal has two unlike gaps that alternate, only one is calculated. Band gaps are found on a k-mesh, where any spin–orbit shift is r²SCAN's, and any shift to HSE06 is interpolated from a mesh that may be coarser. Energies and forces have no spin–orbit coupling or dipole correction. No other stacking, magnetic order or charge-density wave is sought.", "check_against_measurements": {"summary": "Against the shear modes of few-layer graphene, hBN and 18 stacks of chalcogenides, measured by Raman scattering or pump and probe, the mean shear stiffness was 38% off in a change between two of them, and it met the check's bar only without Bi₂Te₃ (Zhao et al., 2014), which had been set aside beforehand. It was too low in every case, and by 26 to 62% in the tellurides, among them MnBi₂Te₄ (Bartram et al., 2022), the only magnet or ternary, and one crystal's softer direction was threefold off (Froehlicher et al., 2017). Against breathing modes the normal stiffness was too low in 17 of 20 crystals, and most of its error is from Bi₂Te₃ and MnBi₂Te₄, whose measurements others contradict. The gap was 0.15 Å wider on average than 26 bulk crystals' (Crystallography Open Database), or 0.08 Å without the four whose outermost atoms are pnictogens. The work of separation missed its bar, and at 0.19 J/m² off in a change did no better than predicting none.", "properties": {"shear stiffness": {"bar": "met", "least_change_taken_as_resolved": "40%"}, "normal stiffness": {"bar": "missed, with an error in a change of 76% on all 20 crystals, against a bar of 28%, and 104% for predicting no change", "least_change_taken_as_resolved": "80%"}, "gap between the layers": {"bar": "missed, with an error in a change of 0.33 Å, against a bar of 0.15, and 0.64 for predicting no change", "least_change_taken_as_resolved": "0.35 Å"}}, "failed": {"work of separation": "an error in a change of 0.19 J/m², against a bar of 0.10 and 0.19 for predicting no change"}}, "start": "The layers began as they lie in a library's structure of the crystal, which a learned potential had relaxed. The library doesn't list that structure as measured. Their gap began at 2.79 Å. Once relaxed, they were pressed 1.2 Å closer and relaxed again, which led to the same energy, within 0.002 J/m².", "spins": "The calculation has no spin polarisation.", "k_mesh": [10, 10], "values": {"normal_stiffness_GPa_per_nm": 56.4, "breathing_mode_per_cm": 32.8, "breathing_mode_share_of_rigid_motion": 1.0, "shear_stiffness_GPa_per_nm": 22.9, "shear_modes_per_cm": [20.9, 20.9], "gap_between_outermost_nuclei_angstrom": 2.569, "nearest_atoms": "Se–Se", "nearest_distance_angstrom": 3.76, "work_of_separation_J_per_m2": 0.32, "rigid_pull_angstrom_and_J_per_m2": [[-0.359, 0.0499], [-0.179, 0.0107], [0.001, 0.0], [0.181, 0.0081], [0.361, 0.0278], [0.541, 0.0535], [0.721, 0.0816], [0.901, 0.1096], [1.081, 0.1359]], "one_layer_as_it_lies_in_the_joint": {"method": "HSE06 plus r²SCAN's spin–orbit shift", "band_gap_eV": 1.77}, "bilayer": {"method": "HSE06 plus r²SCAN's spin–orbit shift", "band_gap_eV": 1.71}}, "structure_before_relaxing": {"lattice_angstrom": [[5.5911, 0.0, 0.0], [0.0, 5.5911, 0.0], [0.0, 0.0, 22.68]], "symbols": ["Cu", "Se", "Se", "Se", "Mo", "Se", "Cu", "Cu", "Se", "Se", "Se", "Mo", "Se", "Cu"], "positions_angstrom": [[0.0, 2.796, 8.526], [4.242, 4.242, 9.944], [1.349, 1.349, 9.944], [4.242, 1.349, 7.109], [0.0, 0.0, 8.526], [1.349, 4.242, 7.109], [2.796, 0.0, 8.526], [2.796, 0.0, 14.154], [1.447, 1.447, 15.571], [4.144, 4.144, 15.571], [1.447, 4.144, 12.736], [2.796, 2.796, 14.154], [4.144, 1.447, 12.736], [0.0, 2.796, 14.154]], "layer": [0, 0, 0, 0, 0, 0, 0, 1, 1, 1, 1, 1, 1, 1]}, "structure": {"lattice_angstrom": [[5.5001, 0.0, 0.0], [0.0, 5.5001, 0.0], [0.0, 0.0, 22.68]], "symbols": ["Cu", "Se", "Se", "Se", "Mo", "Se", "Cu", "Cu", "Se", "Se", "Se", "Mo", "Se", "Cu"], "positions_angstrom": [[0.0, 2.75, 8.651], [4.162, 4.162, 10.055], [1.338, 1.338, 10.055], [4.153, 1.347, 7.245], [0.0, 0.0, 8.638], [1.347, 4.153, 7.245], [2.75, 0.0, 8.651], [2.75, 0.0, 14.028], [1.403, 1.403, 15.434], [4.097, 4.097, 15.434], [1.412, 4.088, 12.624], [2.75, 2.75, 14.041], [4.088, 1.412, 12.624], [0.0, 2.75, 14.028]], "layer": [0, 0, 0, 0, 0, 0, 0, 1, 1, 1, 1, 1, 1, 1]}, "run_times": ["r²SCAN+rVV10 relaxation of the lattice in the DFT code, 2 runs (14 atoms): 207 to 319 s each on 16 vCPUs (AMD EPYC, Intel Xeon).", "r²SCAN+rVV10 relaxation, 3 runs (7 to 14 atoms): 30 to 34 s each on 16 vCPUs (AMD EPYC, Intel Xeon).", "r²SCAN+rVV10 single points, 7 runs (14 atoms): 23 to 975 s each on 16 vCPUs (AMD EPYC, Intel Xeon).", "r²SCAN+rVV10 band edges, 4 runs (7 to 14 atoms): 8 to 53 s each on 16 vCPUs (AMD EPYC, Intel Xeon).", "r²SCAN spin–orbit band edges (7 atoms): 63 s on 16 vCPUs (AMD EPYC).", "HSE06 band edges, 2 runs (7 to 14 atoms): 29 to 48 s each on 16 vCPUs (AMD EPYC).", "r²SCAN spin–orbit band edges (14 atoms): 138 s on 60 vCPUs (AMD EPYC)."]}